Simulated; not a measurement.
{"formula": "Y3Ir2PdIn3", "space_group": "P-62m", "property": "orbital make-up of the electronic states", "method": {"name": "r²SCAN, with Löwdin's projections of the states", "program": "our DFT code", "known_error": "In our tests on 61 crystals, our DFT code and VASP agreed within 0.05 eV on a centre and 1 point on a share nine times in ten, but another choice of orbitals often changes a share by 10 to 60% of itself, and typically moves a centre by 0.1 eV, or by 0.3 for an early metal's d and 0.7 for a metal's p."}, "notes": ["Our DFT code projects the states on free atoms' orbitals, made orthogonal by Löwdin's method, and our own script averages over energy, so counts and shares are approximate.", "A shell's centre is the mean energy of the middle 80% of its filled states, over all its element's atoms, and its marks are the means around their 10% and 90% points. Its count includes its share of the bonds, so a formally empty shell has one too.", "Energies are from the Fermi level, and states are counted down to −12 eV, or −17 for Y 4d, In 5s and In 5p. A shell may have gaps between its marks, so its centre is a mean and needn't be a level. Weight in a distant band can pull a mark far out, and the centre too.", "Densities of states are of both spins, and are converged to about 5%, except beside narrow peaks and in dips. Those at the Fermi level are averaged over about 0.1 eV, so beside a steep edge they take in its tail.", "The rest of the states lies in shells that aren't named, such as most elements' outer s, or in no orbital, as between the atoms. Most metals' empty p shells aren't projected on, so their neighbours' counts and shares take in part of that weight.", "The d shell of Y is wide enough to take in part of the neighbours' states, so its weight in the filled states and at the Fermi level can be too high.", "These states are calculated without spin–orbit coupling, which would split In 5p and Ir 5d."], "structure": {"cell": {"a": 7.523, "c": 3.911}, "sites": [["Y", "3f", 0.4131, 0, 0], ["Ir", "2d", "1/3", "2/3", 0.5], ["Pd", "1a", 0, 0, 0], ["In", "3g", 0.7432, 0, 0.5]], "relaxed_in": "r²SCAN", "starting_structure": "a calculated one from the Open Quantum Materials Database"}, "values": {"filled_shells": {"Y 4d": {"electrons_per_atom": 2.0, "centre_eV": -2.51, "lower_mark_eV": -5.5, "upper_mark_eV": -0.4}, "Ir 5d": {"electrons_per_atom": 8.2, "centre_eV": -2.33, "lower_mark_eV": -3.4, "upper_mark_eV": -1.2}, "Pd 4d": {"electrons_per_atom": 9.3, "centre_eV": -3.45, "lower_mark_eV": -4.6, "upper_mark_eV": -2.4}, "In 5s": {"electrons_per_atom": 1.1, "centre_eV": -6.05, "lower_mark_eV": -7.9, "upper_mark_eV": -1.8}, "In 5p": {"electrons_per_atom": 2.2, "centre_eV": -2.75, "lower_mark_eV": -5.7, "upper_mark_eV": -0.4}}, "states_at_the_fermi_level_per_eV_per_atom": 0.59, "mean_states_per_eV_per_atom_in_ranges_from_the_fermi_level": {"−1.5 to 0 eV": 0.52, "−0.3 to 0 eV": 0.58, "0 to 0.3 eV": 0.72, "0 to 1.5 eV": 0.45}, "shares_at_the_fermi_level_percent": {"Y 4d": 37, "In 5p": 32, "Ir 5d": 16, "Pd 4d": 4, "In 5s": 2, "the rest": 9}, "states_at_the_fermi_level_per_eV_per_atom_of_its_element": {"Y 4d": 0.65, "Ir 5d": 0.43, "Pd 4d": 0.2, "In 5s": 0.036, "In 5p": 0.57}}, "ground_state": {"method": "r²SCAN", "program": "our DFT code", "energy_above_hull_meV_per_atom": 0, "magnetic_order": "none"}, "notes_on_the_results": {"notes": ["Within 1.5 eV of the Fermi level the density of states, per eV and atom and averaged over about 0.1 eV, is highest (0.73) at the lower end of that range. Within 1.5 eV of the Fermi level it is lowest (0.27) at +1.40 eV."]}, "run_times": {"this_property": ["Our DFT code, r²SCAN single point with density of states (9 atoms, 324 k-points, 1,700-point k-mesh for the density of states): 25 s on 16 vCPUs (AMD EPYC)."]}}